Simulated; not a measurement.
{"step": "CH2* → CH* + H*", "face": "Ir(211)", "about": "Part of a network of reactions for the thermal atomic layer deposition of Ir on itself. The slab was cut from the crystal at rev-vdW-DF2's lattice (a = 3.859 Å), and is 8.5 Å thick, with its lowest 50% of atoms held. It has (111) terraces three atoms wide, between (100) steps. In rev-vdW-DF2's tests of this slab with Cl, CO and an adatom, a finer k-mesh than the energies' moved an energy of adsorption by up to 0.008 eV (0.4%), a wider cell (where the site was the same) by 0.009 eV (0.5%), and more held layers by 0.02 eV (1.2%), where the percentages are of those energies' mean size.", "method": "Plane-wave PAW DFT in our DFT code. rev-vdW-DF2 made the structures and vibrations, from starts that learned potentials proposed, and r²SCAN+rVV10, optB88-vdW and RPBE are single points on those structures. optB88-vdW is close kin to rev-vdW-DF2, so their agreement shows little, and RPBE has no dispersion, so it binds large fragments too weakly. A star marks what is adsorbed. Each fragment is alone in its cell on a clean face, where a film that grows is crowded and rough. Energies are electronic, with no zero-point energy unless they say so. The slab is Ir72, with its lowest 36 atoms held, in a cell of 1.09 nm² by 25 Å, with a dipole correction. Its k-mesh is 2×2 shifted for structures and 3×3 shifted for energies, which are extrapolated from a Gaussian smearing of 0.2 eV. Each energy had a search for lower electronic states. rev-vdW-DF2's also tested for a magnet, and the other methods have spin only where it found one. Wavenumbers are with the slab held still, so by the reduced mass the stretch of a bond to one of its atoms is too low, by up to about half where that atom is much the lighter. Reactants and products are each at their lowest found, and apart, from runs that aren't among those timed here. Atoms count as bonded within 1.22 times the sum of their covalent radii plus 0.1 Å, and hollows of different stacking aren't told apart.", "search": "The learned potential PET-MAD began 18 scans and 40 guesses with the bonds half made, and refined the lowest, which it also tried at 24 other places. Another learned potential climbed from 32 copies of the lowest tops. DFT tried 4 of the lowest paths, and a lower one may exist. Moves between sites and conformers are taken to be faster than the step. One calculator jumped between all these structures, which is the likely cause of any warning on its trajectory's energy.", "known_errors": ["Against 15 barriers of small molecules on Ru, Rh, Ir and NiAl, derived from measurements (three are those of functionals that match molecular beams, one of them RPBE), the mean absolute error was 0.41 eV (46% of the mean size) in rev-vdW-DF2, 0.50 (55%) in r²SCAN+rVV10, 0.35 (39%) in optB88-vdW and 0.16 (18%) in RPBE. On average rev-vdW-DF2 put the 7 from the gas 0.56 eV (77%) too low, the 5 splittings on the surface 0.29 eV (31%) too low and the 3 recombinations 0.28 eV (22%) too high. In rev-vdW-DF2, 29 differences between them of over 0.2 eV (0.87 on average) were 58% off, and 86% had the right sign. So rev-vdW-DF2 missed our pass mark (0.2 eV and 25%, with differences under 50% off and 85% right in sign). RPBE met it. Trends between faces are barely tested. No measured case had a halogen, a precursor or a large ligand, or was on Mo or a silicide.", "A random 162 steps were searched again on PET-MAD alone, about three times as hard and from another seed. In rev-vdW-DF2 its top was over 0.1 eV lower (about 14% of a typical barrier) in 24, and that much higher in 11. Only 10 of the lower ones were converged saddles that lead to the products, and those were at most 0.5 eV lower.", "As a test of the program alone, VASP made r²SCAN+rVV10 single points on the same structures for 1099 steps of smaller fragments without spin. Its barriers differed from our DFT code's by a mean 0.004 eV (0.6% of their mean size), and by at most 0.03."], "outcome": "The top is a saddle that was converged on DFT's forces, with a negative curvature along its mode. DFT relaxations from its two sides gave the structures before and after it. Those could stop at 0.05 eV/Å, so either may be a shelf and no true minimum.", "top_above_the_reactants_eV": {"rev-vdW-DF2": 0.49, "r²SCAN+rVV10": 0.47, "optB88-vdW": 0.57, "RPBE": 0.56, "range": "0.10 eV, 19% of their mean size (0.10 eV without RPBE)"}, "reaction_energy_eV": {"rev-vdW-DF2": -0.4, "r²SCAN+rVV10": -0.51, "optB88-vdW": -0.3, "RPBE": -0.27, "range": "0.24 eV, 65% of their mean size (0.21 eV without RPBE)", "signs": "agree"}, "rates": {"about": "By transition-state theory, at kT/h over the highest in free energy of the top and the two sides, with no tunnelling, diffusion or count of equivalent paths. Where two fragments meet, a constant is per site, and is to be multiplied by both coverages. The adsorbate's atoms vibrate harmonically on a rigid slab, with imaginary modes and those under 50 cm⁻¹ raised to that, which understates the entropy of what is loosely bound.", "°C": [200, 300, 400], "forward": {"rev-vdW-DF2_zero_point_change_to_the_top_eV": -0.09, "rev-vdW-DF2_prefactor_over_the_top_at_300_°C_per_s": "3.9e+12", "log10_rate_constant_per_s": {"rev-vdW-DF2": [8.3, 9.0, 9.6], "r²SCAN+rVV10": [8.5, 9.3, 9.8], "optB88-vdW": [7.5, 8.4, 9.0], "RPBE": [7.5, 8.4, 9.1], "range": [1.0, 0.9, 0.8], "range_without_RPBE": [1.0, 0.9, 0.8]}}, "backward": {"rev-vdW-DF2_zero_point_change_to_the_top_eV": 0.02, "rev-vdW-DF2_prefactor_over_the_top_at_300_°C_per_s": "1.1e+13", "log10_rate_constant_per_s": {"rev-vdW-DF2": [3.4, 5.1, 6.3], "r²SCAN+rVV10": [2.4, 4.3, 5.6], "optB88-vdW": [3.6, 5.3, 6.5], "RPBE": [3.9, 5.5, 6.7], "range": [1.5, 1.2, 1.1], "range_without_RPBE": [1.2, 1.0, 0.9]}}}, "in_rev-vdW-DF2": {"apart": {"CH2*": "C to 2 Ir", "CH*": "C to 3 Ir", "H*": "H to 2 Ir"}, "along_the_path": {"before": {"eV_against_the_top_on_the_structures_mesh": -0.5, "parting_C1–H3_Å": 1.1, "bonded": "C to 2 Ir"}, "top": {"eV_against_the_top_on_the_structures_mesh": 0.0, "parting_C1–H3_Å": 1.22, "bonded": "C to 3 Ir; H to 1 Ir"}, "after": {"eV_against_the_top_on_the_structures_mesh": -0.77, "parting_C1–H3_Å": 2.54, "bonded": "C to 3 Ir; H to 1 Ir"}}, "at_the_top": {"bonds_to_the_slab_Å": {"C1–Ir(s)": [1.99, 2.05, 2.48], "H3–Ir(s)": [1.87]}, "own_bonds_Å": {"C1–H2": 1.1, "C1–H3": 1.22}, "bader_charge_e": -0.27, "bader_charges_e": {"C1": -0.41, "H2": 0.1, "H3": 0.04}, "work_function_eV": {"clean": 5.53, "with_it": 5.28}, "d_band_centre_of_the_bonded_atoms_when_clean_eV": -2.03, "largest_move_of_a_slab_atom_Å": 0.1, "wavenumbers_cm-1": "172i 279 420 520 618 761 1288 2008 3014", "structure_Å": "C1 0.00 0.00 1.31; H2 -0.59 -0.54 2.06; H3 1.10 0.14 1.80; Ir(s) -0.91 -1.16 -0.69; Ir(s) 1.59 -0.36 0.06; Ir(s) -0.63 1.43 0.08"}}, "run_times": ["a search for a fragment's poses with the learned potential PET-MAD (75 atoms): 109 s on 16 vCPUs (Intel Xeon).", "a search for a step's saddles with the learned potential PET-MAD (75 atoms): 1,269 s on 16 vCPUs (Intel Xeon).", "rev-vdW-DF2 search for a saddle and its ends in our DFT code, with the learned potential PET-MAD choosing the steps, 2 runs (75 atoms): 535 to 829 s each on 16 vCPUs (AMD EPYC).", "rev-vdW-DF2 relaxation of a slab in our DFT code (72 atoms): 37 s on 16 vCPUs (AMD EPYC).", "rev-vdW-DF2 single point on a slab in our DFT code, with a search for lower electronic states, 3 runs (72 to 75 atoms): 23 to 1,249 s each on 16 vCPUs (AMD EPYC, Intel Xeon).", "r²SCAN+rVV10 single point on a slab in our DFT code, with a search for lower electronic states, 2 runs (72 to 75 atoms): 120 to 429 s each on 16 vCPUs (AMD EPYC, Intel Xeon).", "optB88-vdW single point on a slab in our DFT code, with a search for lower electronic states, 2 runs (72 to 75 atoms): 48 to 55 s each on 16 vCPUs (AMD EPYC).", "RPBE single point on a slab in our DFT code, with a search for lower electronic states, 2 runs (72 to 75 atoms): 37 to 112 s each on 16 vCPUs (AMD EPYC, Intel Xeon).", "searches for saddles and their ends with a learned potential, and not DFT (75 atoms): 17 s on one shared H100.", "rev-vdW-DF2 force constants of an adsorbate by finite differences in our DFT code (75 atoms): 292 s on 16 vCPUs (AMD EPYC)."]}